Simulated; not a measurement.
{"formula": "CaMg14MnO16", "space_group": "P4/mmm", "property": "band gap and magnetic moments under pressure", "method": {"name": "r²SCAN+U (U = 1.7 eV on Mn), from cells of slightly less and more volume with the shape and atoms relaxed, at 0 K", "program": "dft", "known_error": "In our tests of r²SCAN on nine mostly stiff crystals without moments, the gap's dE/d ln V was on average 1.0 eV from the measured one and its dE/dP 7 meV per GPa, though a soft crystal's error per GPa can be many times that, and those tests say nothing of a magnet's slopes."}, "notes": ["The remaining notes are on the crystal's structure and ground state.", "In our tests on oxides of divalent Mn or Ni, the gap in r²SCAN with a U was mostly too narrow, by up to 1.8 eV.", "r²SCAN+U can choose the wrong magnetic order, or give one to a crystal that really has none."], "values": {"gap_slope_with_pressure_meV_per_GPa": 27.1, "gap_slope_with_log_volume_eV": -4.35, "least_direct_gap_slope_with_log_volume_eV": null, "log_moment_slope_with_log_volume": 0.04, "hydrostatic_bulk_modulus_GPa": 161}, "structure": {"cell": {"a": 8.527, "c": 4.287}, "sites": [["Ca", "1a", 0, 0, 0], ["Mg", "2f", 0, 0.5, 0], ["Mg", "4j", 0.2523, 0.2523, 0], ["Mg", "4m", 0.2558, 0, 0.5], ["Mg", "4o", 0.2485, 0.5, 0.5], ["Mn", "1c", 0.5, 0.5, 0], ["O", "1b", 0, 0, 0.5], ["O", "1d", 0.5, 0.5, 0.5], ["O", "2e", 0, 0.5, 0.5], ["O", "4k", 0.2504, 0.2504, 0.5], ["O", "4l", 0.2629, 0, 0], ["O", "4n", 0.245, 0.5, 0]], "relaxed_in": "r²SCAN+U (U = 1.7 eV on Mn)", "starting_structure": "a calculated one from the Materials Project"}, "ground_state": {"method": "r²SCAN+U", "program": "dft", "energy_above_hull_meV_per_atom": 43, "band_gap_eV": 3.31, "magnetic_order": "antiferromagnetic"}, "notes_on_the_results": {"notes": ["With 2% less and more volume (steps of 0.02 in ln V), and the shape and atoms relaxed, in the same magnetic order, the pressure changes by +3.34 and −3.08 GPa, which is a bulk modulus of 161 GPa. Each 1% of volume changes a by 0.33% and c by 0.34%.", "The r²SCAN+U gap changes by +88 meV when squeezed and by −86 meV when stretched, so dE/d ln V is −4.35 eV and dE/dP is 27.1 meV per GPa.", "The least direct gap is given no slope, since the cell folds the bands of a smaller one.", "The integral of the spin density's size, which is 0.15 μB per atom, changes by −0.09% when squeezed and by +0.09% when stretched, so d ln m/d ln V is 0.04."]}, "run_times": {"this_property": ["r²SCAN+U relaxation in a fixed cell, 5 runs (64 atoms, 54 k-points, spin-polarised): from 26 s to 52 s (both of those: 1 step) on 16 vCPUs, summing to 3.5 min.", "r²SCAN+U single point with band energies, 3 runs (64 atoms, 54 k-points, bands at 25 k-points, spin-polarised): 40 to 45 s each on 16 vCPUs (AMD EPYC), summing to 2.2 min.", "Together these used 91 vCPU-minutes."]}}